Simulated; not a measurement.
{"formula": "PdGeS3", "space_group": "C2/m", "property": "point defect", "of": {"defect": "Cr on Pd's site"}, "method": {"name": "HSE06 supercell at one k-point, with the atoms held where r²SCAN+rVV10 left them after a search in PBEsol, and corrected for its size", "program": "VASP 6.6.1, with our DFT code for the band gap and the permittivities, and pydefect 0.10.1 for the correction", "known_error": "Twelve levels of V to Ni in five semiconductors, none an oxide or halide, lay 0.2 eV too near the valence band on average and up to 0.75."}, "notes": ["Charges from +4 to 0 were calculated, in a supercell of 50 atoms whose images lie 9.9 Å apart. There, at one mean-value k-point, away from Γ, VASP relaxed 27 defect structures with PBEsol, and then, with r²SCAN+rVV10, the best at each charge that the defect held. A relaxation stops, often at its first step in the second functional, once it is predicted to gain under 4 meV more in the first or 8 meV in the second, and that gain is counted. One that runs out of steps may have up to 50 meV left. The size correction (after Kumagai and Oba) uses a static permittivity of 5.9 to 11.2 by axis.", "The remaining notes are on the crystal's structure and ground state.", "The gap in r²SCAN+rVV10 is typically 20 to 30% too narrow, by our tests."], "caution": "Some of these results are doubtful; see the notes after them.", "structure": {"cell": {"a": 14.185, "b": 3.462, "c": 9.102, "beta": 106.76}, "sites": [["Pd", "4i", 0.1137, 0, 0.4724], ["Ge", "4i", 0.4145, 0, 0.1917], ["S", "4i", 0.1289, 0, 0.9679], ["S", "4i", 0.3227, 0, 0.3543], ["S", "4i", 0.4221, 0, 0.7073]], "relaxed_in": "r²SCAN+rVV10", "starting_structure": "a calculated one from the Materials Project"}, "values": {"host_band_gap_eV": 2.23, "stable_charges": [0], "further_charges_may_be_stable": true, "transition_levels": []}, "ground_state": {"method": "r²SCAN+rVV10", "program": "our DFT code", "energy_above_hull_meV_per_atom": 0, "magnetic_order": "none"}, "notes_on_the_results": {"notes": ["VASP then ran HSE06 on two of the defect's structures and on the perfect cell, with the atoms held. Those are the states that were stable in r²SCAN or might become so, and the hybrid hasn't tested any other charge. The valence-band top is the perfect cell's highest level, moved by r²SCAN's step from its k-point to the true top, and the gap of 2.2 eV is HSE06's by our DFT code.", "The defect is neutral at every Fermi level, with no level found in the gap. No positive state was found to be stable in the gap (though the crossing (+1/0) lies only 0.13 eV inside the valence band). No negative state was found to be stable in the gap.", "Counting from the valence-band top, the study from r²SCAN+rVV10's energies, in the same gap, has (+1/0) at 0.24 eV.", "At a charge of 0, with four unpaired electrons and 93% of the atoms' spin on one Cr, it has 4 S at 2.40 Å, where Pd had 4 S at 2.34 Å.", "Where Cr has a partly filled d or f shell, its levels are less sure, since its structures and spins are r²SCAN's, and a hybrid too can misplace such a shell. No run was made at a negative charge, since the search stops where PBEsol shows no level of the defect's own for more electrons, so such a state isn't ruled out.", "Places off the site weren't searched at a charge of +4, and so small an ion may lie lower at one. Only the nearest neighbours are listed, so longer bonds may be left out."]}, "run_times": {"this_property": ["Our DFT code, r²SCAN single point, 2 runs (10 atoms): 12 s (60 k-points) and 22 s (225 k-points) on 4 vCPUs (AMD EPYC).", "Our DFT code, r²SCAN single point with band energies (10 atoms, 60 k-points, bands at 104 k-points): 7 s on 16 vCPUs (AMD EPYC).", "Our DFT code, r²SCAN single point with band energies, 3 runs (10 atoms): from 9 s (96 k-points, bands at 4 k-points) to 12 s (60 k-points, bands at 52 k-points) on 4 vCPUs (AMD EPYC), summing to 33 s.", "Our DFT code, HSE06 single point with band energies (10 atoms, 81 k-points, bands at 5 k-points): 1.8 min on 16 vCPUs (AMD EPYC).", "Our DFT code, r²SCAN DFPT Γ-point phonons, permittivity and Born charges with their ground state (10 atoms, 81 k-points, 192-point k-mesh for the density and further k-points of its own for the field's response): 65 s on 16 vCPUs (AMD EPYC).", "pydefect, finite-size charge corrections, 24 runs: 2 to 3 s each on 4 vCPUs (AMD EPYC), summing to 62 s.", "Its runs, timed or not, include those on the perfect crystal, and the semilocal search for the defect's structures."]}}